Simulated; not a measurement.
{"formula": "EuHAsO4", "space_group": "P2/c", "property": "Mössbauer parameters", "of": {"nucleus": "151Eu"}, "method": {"name": "r²SCAN", "program": "dft", "known_error": "In our tests its isomer shifts missed 26 measured ones by 1.3 mm/s on average, of a range of 14."}, "notes": ["The parameters are for atoms at rest. Velocities are for the γ ray of 21.54 keV. The coupling is eQVzz, for the ground level's tabulated quadrupole moment Q of +903 mb (Stone, IAEA, INDC(NDS)-0833, 2021).", "The isomer shift is against EuF₃, from the density at the nucleus by a straight line that is fitted to the measured shifts of 26 sites. It spreads the shifts of Eu(II) about half as widely again as they are measured. For Eu(III) it has held only in oxides and a fluoride. Beside Cl and Br, r²SCAN left that ion partly divalent, and its shift 4 mm/s too low. We haven't compared this nucleus's calculated couplings with measured ones.", "Spin–orbit coupling is left out, which can move the gradients at and beside Eu. In our tests it moved some heavy elements' by next to nothing, and Bi's in Bi₂Se₃ by over half.", "The gradients are those of the magnetic state, whose order, uneven filling of the orbitals or slight distortion can give a site a gradient or an asymmetry that the structure's symmetry forbids.", "In a metal, Eu that is really trivalent or of intermediate valence can come out too nearly divalent, with a shift that is several mm/s too low.", "The line was fitted to shifts from −13.6 to +0.8 mm/s, so one outside that range may be further off.", "The remaining notes are on the crystal's structure and ground state.", "r²SCAN can make the volume of a compound of divalent Eu 5% too small.", "r²SCAN can choose the wrong magnetic order in a metal."], "caution": "The crystal's structure or ground state is in some doubt; see the notes after the results.", "structure": {"cell": {"a": 4.832, "b": 6.074, "c": 5.891, "beta": 91.55}, "sites": [["Eu", "2e", 0, 0.2441, 0.25], ["H", "2b", 0.5, 0.5, 0], ["As", "2f", 0.5, 0.7864, 0.25], ["O", "4g", 0.26, 0.0808, 0.5936], ["O", "4g", 0.3136, 0.3939, 0.918]], "relaxed_in": "r²SCAN", "starting_structure": "a calculated one from the Open Quantum Materials Database"}, "values": {"sites": {"Eu": {"isomer_shift_mm_per_s": -14.0, "quadrupole_coupling_mm_per_s": 11.16, "Vzz_1e21_V_per_m2": 8.88, "asymmetry": 0.54, "Vzz_axis": "at 66° to its shortest bond (to O)"}}}, "ground_state": {"method": "r²SCAN", "program": "dft", "energy_above_hull_meV_per_atom": 96, "magnetic_order": "ferromagnetic", "kind_of_order_is_decided_in_this_method": false}, "notes_on_the_results": {"notes": ["No hyperfine field is given, since in our tests at Eu and Gd its contact part was 3 to 8 times the whole measured field.", "The remaining notes are on the crystal's structure and ground state.", "The magnetic order is undecided, since the lowest states are too close to rank with confidence.", "r²SCAN puts europium's filled 4f states too high, which often closes a gap, and then makes its magnetic order unreliable. In that functional the crystal's electrons nearly fill whole bands, so the real one may well be a semiconductor."]}, "run_times": {"this_property": ["r²SCAN single point with electric field gradients, 2 runs (14 atoms, spin-polarised): 71 s (504 k-points) and 1.8 min (1,120 k-points) on 16 vCPUs (Intel Xeon)."]}}